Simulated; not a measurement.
{"material": "amorphous Si₆₃Li₂₅Na₁₂ oxide", "nominal_atomic_percent": {"Li": 10.22, "Na": 4.91, "O": 59.1, "Si": 25.77}, "how_its_cells_were_made": "The learned potential PET-MAD-S 1.6 cooled 6 melts of about 100 atoms (starting temperature 3900 to 4300 K) at 110 to 120 K/ps, with its pressure corrected to DFT's, to 45% of their starting temperature, and then to 300 K in a few ps. VASP, in r²SCAN+rVV10 without spin, then relaxed each glass's atoms and volume at 0 K. Springs kept the hot anions from pairing. So fast a quench leaves more disorder than a real glass has, and the composition may really crystallise or unmix.", "cell": "Number 2 of 6. One cell's values scatter about the glass's.", "atoms_in_the_cell": {"Li": 9, "Na": 5, "O": 57, "Si": 25}, "structure": {"method": "A learned potential's quench, last relaxed in r²SCAN+rVV10 by our DFT code.", "cubic_cell_side_angstrom": 11.09, "positions_angstrom": {"Li": [[9.51, 9.33, 4.6], [1.8, 10.82, 2.19], [2.33, 9.42, 10.83], [7.73, 6.58, 0.41], [5.11, 4.98, 9.99], [2.61, 1.29, 6.89], [0.69, 2.57, 3.94], [0.73, 6.72, 7.14], [10.19, 7.02, 4.88]], "Na": [[0.91, 11.05, 5.13], [0.18, 6.52, 0.64], [9.79, 5.22, 8.42], [8.38, 7.66, 6.64], [8.82, 4.63, 3.05]], "O": [[9.19, 6.5, 1.83], [2.16, 8.03, 6.66], [7.62, 3.22, 1.61], [4.33, 6.8, 10.02], [9.14, 9.14, 2.23], [10.6, 2.46, 1.05], [9.4, 10.08, 9.0], [10.4, 3.78, 4.27], [0.79, 5.61, 5.4], [2.13, 7.6, 0.17], [4.16, 1.61, 2.22], [9.5, 7.36, 8.72], [5.15, 9.31, 2.93], [6.76, 5.04, 10.86], [4.48, 2.74, 4.63], [4.39, 0.15, 4.4], [10.37, 8.56, 10.96], [0.81, 4.28, 10.78], [0.18, 8.57, 4.48], [3.2, 4.07, 9.34], [0.52, 0.9, 3.0], [1.64, 6.81, 3.14], [8.99, 1.26, 2.74], [3.22, 3.97, 6.6], [1.23, 5.24, 8.06], [1.97, 2.06, 5.27], [9.66, 9.73, 6.36], [7.86, 8.56, 10.44], [5.56, 9.22, 0.35], [10.79, 0.77, 7.44], [2.81, 11.0, 0.66], [6.95, 7.65, 1.98], [3.18, 5.13, 0.58], [0.7, 9.07, 1.95], [4.43, 7.05, 7.41], [7.23, 2.46, 10.22], [7.0, 0.72, 1.08], [2.46, 4.26, 3.94], [9.23, 4.19, 10.78], [2.6, 2.54, 0.36], [2.58, 9.4, 3.6], [4.42, 7.18, 1.55], [4.85, 1.44, 10.78], [2.56, 10.64, 6.78], [1.62, 2.53, 8.05], [0.62, 9.49, 8.18], [5.78, 8.68, 8.86], [10.5, 2.47, 9.4], [6.7, 10.94, 9.76], [6.49, 1.62, 3.49], [10.54, 3.41, 6.89], [4.43, 8.75, 5.4], [10.36, 11.0, 0.88], [3.14, 8.94, 8.86], [9.53, 5.69, 6.15], [8.51, 7.66, 4.24], [3.35, 6.38, 5.04]], "Si": [[2.12, 9.4, 7.61], [10.43, 1.13, 1.97], [8.47, 7.67, 2.66], [4.87, 1.52, 3.66], [6.5, 9.38, 10.13], [7.65, 3.77, 0.03], [2.28, 4.08, 7.95], [3.41, 6.74, 0.34], [6.43, 1.13, 10.7], [7.52, 1.7, 2.25], [10.37, 9.43, 1.23], [9.33, 8.59, 9.67], [1.25, 8.41, 3.35], [3.01, 3.23, 5.13], [5.52, 8.34, 1.72], [3.62, 7.54, 6.1], [3.59, 1.28, 0.72], [0.01, 2.28, 7.89], [2.02, 5.76, 4.34], [10.59, 3.29, 10.78], [2.44, 3.98, 10.81], [4.38, 7.88, 8.81], [10.33, 10.28, 7.67], [10.52, 4.54, 5.65], [4.12, 9.68, 4.11]]}}, "density": {"method": "The volume that VASP's r²SCAN+rVV10 gave after the learned potential's quench.", "known_error": "It was 4% from the measured density (root mean square) in 45 oxide glasses and dense films.", "g_per_cm3": 2.18}, "thermal_conductivity": {"method": "Calculated by the harmonic theory of Allen and Feldman, in r²SCAN+rVV10 without spin, by our plane-wave PAW DFT code. That relaxed the cell's atoms again at its volume, to 0.003 eV/Å, and found its force constants by perturbation theory, at 500 eV and Γ. They were interpolated to 4×4×4 wavevectors, with the long-ranged forces of the Born charges. A mode's diffusivity sums its couplings to the others by the heat flux, and we gave that sum's delta function a Gaussian's standard deviation of 1.5 meV, which is four spacings of the lower half of the modes. The modes have Bose–Einstein statistics, and the structure is frozen at every temperature. Anharmonicity, the long free paths of sound waves, any electrons' heat and a film's interfaces are left out.", "known_error": "It usually reads low, and it failed its check on films. For about 55 bulk oxide glasses at room temperature, it gave a median 0.8 of the measured value, and 0.65 to 1.1 for eight in ten. About a quarter of those were measured as diffusivities, which we multiplied by our own heat capacities. For 19 oxide and nitride films the median was 0.8 too, but that range was 0.5 to 1.6, and it predicted the changes between one laboratory's films no better than assuming none. In–Zn and In–Ga–Zn oxides read 0.45 to 0.75, and no oxide of Hf or Zr could be checked. Other temperatures are nearly unchecked, and the cold values can be much lower still, as Si₃N₄'s was at 100 K.", "at_300_k_w_per_m_k": 0.798, "along_x_y_and_z_at_300_k_w_per_m_k": [0.816, 0.837, 0.741], "by_temperature_w_per_m_k": {"100 K": 0.393, "150 K": 0.552, "200 K": 0.662, "250 K": 0.74, "300 K": 0.798, "400 K": 0.876, "500 K": 0.924, "600 K": 0.955}}, "dielectric_response": {"method": "Perturbation theory in r²SCAN+rVV10 by our DFT code, on a shifted 2×2×2 mesh, with the ions' part from the harmonic modes at Γ. One soft mode can dominate that part in a cell.", "known_error": "These weren't themselves checked against measurements. In 356 oxide cells both constants were a median 2% above those of a method in VASP, whose static constant erred by about 25% against measured oxides. That one was 1.6 to 1.8 times too high for five of nine films with much La or Zr, and only 0.4 to 0.6 of the four highest measured constants, those of Nb₂O₅, SrTa₂O₆, LaLuO₃ and a bismuth borate.", "electronic_dielectric_constant": 2.17, "static_dielectric_constant": 5.06, "mean_born_charges_e": {"Li": 1.01, "Na": 1.07, "O": -1.59, "Si": 3.04}}, "run_times": ["r²SCAN+rVV10 relaxation, perturbation theory with a field and Allen–Feldman sums in our DFT code (96 atoms): 422 s on 16 vCPUs (AMD EPYC)."]}